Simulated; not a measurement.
{"formula": "Y4CuTe", "space_group": "Pnma", "property": "magnetic ground state among collinear orders", "method": {"name": "r²SCAN", "program": "dft", "known_error": "On metals with no moment on V to Ni or in an f shell in our tests, it told rightly whether a magnet has a net moment or is an antiferromagnet in 4 of 7, gave moments to 7 of 18 that have no magnetic order, and made weak magnets' moments several times too large. Its competing phases and elements may have used any of our builds. Put on one zero, their energies agreed within 0.13 meV per atom in nine of ten, but about one magnetic run in fifty ended in another state."}, "notes": ["The moments are spins alone, and a site's is that within a sphere whose radius is about 0.4 of its atom's shortest bond.", "A label such as Y1 counts that element's sites, in the structure's order.", "The values with spin–orbit coupling rest on a further run, with no atom moved and the spins started along c. All the others leave it out.", "The polarisation is averaged over about 0.1 eV.", "r²SCAN can give a metal moments that are too large, or that the real one lacks, and can choose the wrong order."], "caution": "Some of these results are doubtful; see the notes after them.", "structure": {"cell": {"a": 8.374, "b": 3.973, "c": 19.348}, "sites": [["Y", "4c", 0.0318, 0.25, 0.2189], ["Y", "4c", -0.0068, 0.25, 0.931], ["Y", "4c", 0.1401, 0.25, 0.4472], ["Y", "4c", 0.1488, 0.25, 0.6478], ["Cu", "4c", 0.2526, 0.25, 0.0507], ["Te", "4c", 0.2655, 0.25, 0.8137]], "relaxed_in": "r²SCAN", "starting_structure": "a calculated one from the Alexandria database"}, "values": {"magnetic_order": "ferromagnetic", "kind_of_order_is_decided_in_this_method": false, "net_moment_μB_per_formula_unit": 1.73, "magnetisation_T": 0.13, "site_moments_μB": {"Y1": 0.18, "Y2": 0.09, "Y3": 0.21, "Y4": 0.13}, "spin_polarisation_at_fermi_level_percent": 1, "with_spin_orbit": {"sizes_of_spin_moments_μB": {"Y": {"from": 0.09, "to": 0.21}}, "net_spin_moment_μB_per_formula_unit": 1.78}, "without_it_on_the_same_k_points": {"sizes_of_spin_moments_μB": {"Y": {"from": 0.09, "to": 0.21}}, "net_spin_moment_μB_per_formula_unit": 1.78}, "list_of_orders": [{"order": "parallel spins", "energy_meV_per_magnetic_atom": 0}, {"order": "spins opposed in all of the Y1–Y3 pairs at 4.59 Å and all at 6.07 Å (0.2 μB on only half of the Y)", "energy_meV_per_magnetic_atom": 1.9}, {"order": "another order (0.2 μB on only half of the Y)", "energy_meV_per_magnetic_atom": 2.6}]}, "ground_state": {"method": "r²SCAN", "program": "dft", "energy_above_hull_meV_per_atom": 38}, "notes_on_the_results": {"notes": ["By their coarse meshes of k-points, the list's energies can be several meV off.", "The magnetic order is undecided, since the lowest states are too close to rank with confidence. One of them has opposed spins and no net moment, and the values are for another. The pairs that Te bridges at over 140° are Y–Te–Y at 6.19 Å (142°) and 6.37 Å (144°).", "This is the lowest state found from 41 collinear starts. The list's distances and energies, per magnetic atom, are from rougher runs with fewer k-points, on the structure relaxed from parallel spins. With the two compared states relaxed and with the full k-points, the best other state lies 0.9 meV per magnetic atom higher. Most of the moment lies outside the spheres of the atoms that count as magnetic, so these energies aren't couplings between those atoms' spins. The list leaves out further states, from +2.7 up. The atoms that count as magnetic here are 3/4 of the Y."]}}